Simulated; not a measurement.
{"formula": "Ba3Bi2", "space_group": "P-3m1", "property": "lattice thermal conductivity", "of": {"temperature_K": 600}, "method": {"name": "the phonons' Boltzmann equation with three-phonon, four-phonon and isotope scattering, and wave-like tunnelling between branches, on forces from r²SCAN+rVV10", "program": "The DFT code, phono3py 4.13 and FourPhonon 1.3, with our own scripts for the force constants", "known_error": "In our test of r²SCAN near 300 K on 7 crystals with such strongly damped phonons, it was typically a factor of 1.4 from the measured value, and mostly too low."}, "notes": ["The conductivity is a mean over directions, for the perfect lattice as it is at 0 K, whether or not that survives to this temperature.", "The force constants were fitted to the forces in 114 randomly displaced supercells, with Born charges found by perturbation theory with r²SCAN.", "The strongest bonds set the cubic forces' share, which says little of a loosely held atom.", "The carriers' medians are weighted by the heat that each mode carries, and that of the free path needn't be the product of the other two. These medians follow whichever modes still carry the heat, so more scattering can raise them.", "Branches are counted from the lowest at each wavevector.", "The phonons' mesh has 2,475 wavevectors, and a listed mode's share of the heat is that of all its equivalent wavevectors together. The modes nearest Γ also stand for the longer waves that the mesh misses, so their shares, and those of the lowest frequencies, depend on the mesh. The four-phonon rates are sampled at random, so the lifetime and share of a mode that is scattered mostly that way can be far off.", "Tunnelling between branches is in the conductivity, and is left out of the shares of the heat and of the medians.", "An element's sites are numbered in the order in which the structure lists them.", "Wavevectors q are in the reciprocal axes of the conventional cell.", "The vibrations are calculated without spin–orbit coupling, which can shift them with such heavy atoms.", "The remaining notes are on the crystal's structure and ground state.", "The ground state's two gaps alone don't show whether spin–orbit coupling has inverted the bands.", "Without spin–orbit coupling, the gap in r²SCAN+rVV10 of a compound of Pb, Bi or Po can be far wider than the real one, as it is in PbTe and Bi₂Te₃.", "With spin–orbit coupling a gap in r²SCAN+rVV10 is usually too narrow, unless the bands are inverted, so it needn't be nearer the real one than the gap without."], "caution": "Some of these results are doubtful; see the notes after them.", "structure": {"cell": {"a": 5.972, "c": 7.439}, "sites": [["Ba", "1a", 0, 0, 0], ["Ba", "2d", "1/3", "2/3", 0.304], ["Bi", "2d", "1/3", "2/3", 0.7882]], "relaxed_in": "r²SCAN+rVV10", "starting_structure": "a calculated one from the Open Quantum Materials Database"}, "values": {"conductivity_W_per_m_K": 0.46, "conductivity_by_axis_W_per_m_K": {"a": 0.46, "b": 0.46, "c": 0.46}, "isotopically_pure_conductivity_W_per_m_K": 0.46, "conductivity_in_100_nm_grains_W_per_m_K": 0.39, "frequency_below_which_heat_is_carried_in_100_nm_grains_cm-1": {"50%": 29, "90%": 67}, "percent_of_heat_by_the_lowest_three_branches_in_100_nm_grains": 69, "lattice_thermal_diffusivity_mm2_per_s": 0.51, "isochoric_heat_capacity_MJ_per_m3_K": 0.9, "heat_carriers": {"median_free_path_nm": 8.6, "median_speed_km_per_s": 1.4, "median_lifetime_ps": 5.3, "percent_of_heat_capacity_that_carries_half_the_heat": 1.3}, "frequency_below_which_heat_is_carried_cm-1": {"50%": 25, "90%": 63}, "percent_of_heat_by_frequency_cm-1": {"0 to 10": 14, "10 to 20": 24, "20 to 30": 20, "30 to 40": 13, "40 to 50": 8, "50 to 60": 8, "60 to 70": 5, "70 to 80": 3, "over 80": 4}, "percent_of_heat_by_branch": {"1": 15, "2": 35, "3": 25, "4": 5, "5": 6, "6": 3, "7 to 15": 13}, "modes_that_carry_the_most_heat": [{"branch": 2, "at": "q = (1/15, 0, 0)", "equivalent_wavevectors": 6, "frequency_cm-1": 7, "speed_km_per_s": 1.6, "lifetime_ps": 71, "percent_of_heat": 3.7}, {"branch": 3, "at": "q = (0, 1/15, 1/11)", "equivalent_wavevectors": 6, "frequency_cm-1": 16, "speed_km_per_s": 2.8, "lifetime_ps": 21, "percent_of_heat": 2.9}, {"branch": 3, "at": "q = (1/15, 0, 0)", "equivalent_wavevectors": 6, "frequency_cm-1": 12, "speed_km_per_s": 2.8, "lifetime_ps": 18, "percent_of_heat": 2.9}, {"branch": 2, "at": "q = (1/15, 1/15, 0)", "equivalent_wavevectors": 6, "frequency_cm-1": 12, "speed_km_per_s": 1.6, "lifetime_ps": 68, "percent_of_heat": 2.8}, {"branch": 2, "at": "q = (1/15, 0, 1/11)", "equivalent_wavevectors": 6, "frequency_cm-1": 9, "speed_km_per_s": 1.6, "lifetime_ps": 50, "percent_of_heat": 2.4}, {"branch": 2, "at": "q = (1/15, 0, 2/11)", "equivalent_wavevectors": 6, "frequency_cm-1": 15, "speed_km_per_s": 1.5, "lifetime_ps": 56, "percent_of_heat": 1.9}, {"branch": 1, "at": "q = (0, 0, 1/11)", "equivalent_wavevectors": 2, "frequency_cm-1": 6, "speed_km_per_s": 1.5, "lifetime_ps": 100, "percent_of_heat": 1.8}, {"branch": 2, "at": "q = (0, 0, 1/11)", "equivalent_wavevectors": 2, "frequency_cm-1": 6, "speed_km_per_s": 1.5, "lifetime_ps": 100, "percent_of_heat": 1.8}], "heat_capacity_weighted_anharmonic_linewidth_percent_of_frequency": 7.1, "cubic_forces_at_classical_thermal_displacements_percent_of_harmonic": 29, "four_phonon_percent_of_heat_carrying_phonons_scattering": 21, "tunnelling_percent_of_conductivity": 19}, "ground_state": {"method": "r²SCAN+rVV10", "program": "dft", "energy_above_hull_meV_per_atom": 21, "magnetic_order": "none"}, "notes_on_the_results": {"notes": ["The conductivity would be 23% higher without four-phonon scattering, and 1% lower in the relaxation-time approximation.", "Our own correction for the longest sound waves, which phono3py's mesh samples poorly, gives 8% of the conductivity.", "The grains' walls are taken to scatter every phonon. The conductivity in grains includes 0.09 W/(m K) of tunnelling, which was calculated again with the walls' scattering added to the modes' widths.", "Tunnelling isn't calculated again for the mean values without four-phonon scattering and with one isotope of each element, but is held at 0.09 W/(m K).", "By the fitted force constants, the lowest optical mode at Γ is 50 cm⁻¹, moving the atoms mostly perpendicular to c, with 65% of its kinetic energy on Bi and 35% on Ba (35% on Ba2); and the lowest mode of the waves that double the cell, at A, is 26 cm⁻¹, moving the atoms mostly perpendicular to c, with 53% of its kinetic energy on Bi and 47% on Ba (26% on Ba2 and 21% on Ba1). Under 40 cm⁻¹ the fit can be off by tens of cm⁻¹, and can hide a weak instability. A mode can be low because its atoms are heavy, so these shares needn't show which atom is held most loosely.", "At 600 K its phonons are strongly damped. Heat then also shifts their frequencies, which is left out, and can change the value by a third or more.", "A separate calculation of its harmonic spectrum, by frozen waves, found no imaginary mode at its own wavevectors.", "The remaining notes are on the crystal's structure and ground state.", "The crystal lies 21 meV per atom above another structure of this formula, one built by analogy with a form of Ba₃P₂, in space group I-42d."]}, "run_times": {"this_property": ["Drawing of randomly displaced supercells: 1 s on 4 vCPUs (AMD EPYC).", "r²SCAN+rVV10 single point, 118 runs: from 11 s (20 atoms, 16 k-points) to 58 s (30 atoms, 36 k-points) on 16 vCPUs, summing to 50 min.", "r²SCAN DFPT permittivity and Born charges with their ground state (5 atoms, 240 k-points, 525-point k-mesh for the density and further k-points of its own for the field's response): 58 s on 16 vCPUs (Intel Xeon).", "phono3py and FourPhonon, phonon Boltzmann transport with three-phonon scattering and randomly sampled four-phonon processes, after a fit of force constants to given forces (5 atoms, 2,475 three-phonon q-points): 2.9 min on 16 vCPUs (Intel Xeon).", "Together these used 14 vCPU-hours."]}}